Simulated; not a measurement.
{"formula": "ZrV2Ga2", "space_group": "I4/mmm", "property": "magnetic moments under pressure", "method": {"name": "r²SCAN, from cells of slightly less and more volume with the shape and atoms relaxed, at 0 K", "program": "dft", "known_error": "In our tests of r²SCAN on three strongly magnetic metals, the net moment's fall with pressure was within 12% of the measured one in two of them, but three times too small in YFe₂, and in 29 crystals whose d ln m/d ln V was 1 or more, another meta-GGA found no magnetic order in half, and typically differed by a factor of two in the rest."}, "notes": ["r²SCAN can give V, Cr or Mn moments that are too large, or that the real metal lacks, and may then make it far too soft. In one test, on ten metals in which a third or more of the atoms were of those elements and had at least 1 μB, three bulk moduli were 24 to 43% below the measured ones, and the rest within 18%."], "caution": "Some of these results are doubtful; see the notes after them.", "structure": {"cell": {"a": 3.705, "c": 11.886}, "sites": [["Zr", "2a", 0, 0, 0], ["V", "4d", 0, 0.5, 0.25], ["Ga", "4e", 0, 0, 0.3996]], "relaxed_in": "r²SCAN", "starting_structure": "a calculated one from the Alexandria database"}, "values": {"log_moment_slope_with_log_volume": 3.31, "hydrostatic_bulk_modulus_GPa": 122}, "ground_state": {"method": "r²SCAN", "program": "dft", "energy_above_hull_meV_per_atom": 62, "magnetic_order": "antiferromagnetic"}, "notes_on_the_results": {"notes": ["With 2% less and more volume (steps of 0.02 in ln V), and the shape and atoms relaxed, in the same magnetic order, the pressure changes by +2.55 and −2.33 GPa, which is a bulk modulus of 122 GPa. Each 1% of volume changes a by 0.36% and c by 0.27%.", "The integral of the spin density's size, which is 0.63 μB per atom, changes by −6.78% when squeezed and by +6.48% when stretched, so d ln m/d ln V is 3.31.", "Its elastic constants didn't settle whether the structure is mechanically stable, and these results are for it with its symmetry kept.", "The remaining notes are on the crystal's structure and ground state.", "Only some starts reach its moments, and DFT often gives such a metal moments that the real one lacks, so this one's may not be real."]}, "run_times": {"this_property": ["r²SCAN relaxation in a fixed cell, 5 runs (5 atoms, 1,125 k-points, spin-polarised): from 15 s (3 steps) to 21 s (2 steps) on 16 vCPUs (Intel Xeon), summing to 92 s."]}}